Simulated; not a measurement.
{"material": "amorphous Be₁O₀.₆₁N₀.₂₆ on InGaSb₂", "family": "amorphous insulators on silicon, germanium and other cubic channels", "design": {"channel": "InGaSb2", "host": "Be", "guest": null, "share": 0.3, "nitrogen": 0.3}, "what": "one periodic stack of amorphous Be₁O₀.₆₁N₀.₂₆ and InGaSb₂(001), with two interfaces", "formula": "Be129Ga24In24N36O87Sb40", "method": "A stack is periodic, with two abrupt interfaces on InGaSb₂(001), and has no native oxide, interlayer, hydrogen or fixed charge. Both of the channel's faces end in Ga and In. The insulator has just enough extra anions to take the electrons of the faces' cut bonds. The channel is an unstrained, ordered cell of eight atoms, and not a random alloy. The insulator was melted and quenched between the faces by the learned potential PET-MAD, with every mass set to 25 u, under restraints that keep the channel whole, its back bonds free of anions, the anions apart and the film unpolarised. Then r²SCAN relaxed it for up to about eight steps at one k-point, with the channel's inner planes held, and lined up the two sides by the potentials at their atoms. The insulator's edges are medians over 6 cells of the glass alone, which PET-MAD quenched and r²SCAN relaxed. They are from PBE0 with 1/ε∞ of exact exchange, in one snapshot of PET-MAD's zero-point and 300 K vibrations. The channel's edges are HSE06's at r²SCAN's lattice, with the valence edge raised as spin–orbit coupling raises r²SCAN's. The code is our DFT code, but for the channel's lattice and spin–orbit shift and the glass's ε∞, which are VASP's.", "check_against_measurements": {"summary": "This method failed its check, against internal photoemission from one group on 12 channels and photoemission from seven groups on silicon. Between channels, a change in the insulator's conduction edge over the channel's valence edge was 0.68 eV off (root mean square), where 0.5 was allowed and predicting no change gives 0.70. A change of insulator was 0.69 eV off for electrons, against 0.64, and 0.87 for holes, against 0.92. Without silica, both were about twice as far off as predicting no change. Against internal photoemission, the conduction edges of insulators other than silica lay 0.5 eV too low on silicon, on average, and 0.5 eV too high on germanium. Barriers for holes were 0.7 eV too high on average, and Al₂O₃'s and HfO₂'s on silicon 0.9 to 2.3 eV too high. Nine of the alloy channels weren't compared, SiGe among them. The channel's gap, which the barrier for electrons subtracts, is unchecked, as are the density, the permittivity and the bonds.", "properties": {}}, "caveats": ["The potential feels no long-range field, and it sets where the ions near the interface end up, and so the interface's dipole. Melting eight pairs again in r²SCAN moved their mean barriers by up to 0.7 eV, and the standard errors leave that out.", "A stack has a gap if r²SCAN gives it over 0.3 eV at its one k-point. The others are averaged in, and the mean is unsound if they are the majority.", "By our own rule, a cell is partly crystallised if its cations' strongest Bragg peak is over half a perfect crystal's. Glassy ones have 0.15 to 0.4 of it, and some lie between.", "The hybrid's gaps of these glasses can miss those of real films by about 2 eV either way. Silica's is 9.9 eV against a measured 8.9 (Afanas'ev and Stesmans, 2000)."], "caution": "Some of these results are doubtful; see the notes after them.", "this_stack": {"electron_barrier_ev": 3.764, "hole_barrier_ev": 2.701, "r2scan_gap_at_one_k_point_ev": 1.099}, "mean_of_all_stacks": {"electron_barrier_ev": 3.756, "hole_barrier_ev": 2.709, "percent_with_a_gap": 90.0}, "partly_crystallised": false, "strongest_bragg_peak_of_the_cations": 0.081, "mean_atom_of_the_channel_faces": {"bonds_to_insulator_anions": 1.938, "bonds_to_insulator_cations": 0.5, "bonds_along_the_face": 0.0, "share_with_under_four_bonds": 0.188}, "largest_force_left_ev_angstrom": 0.278, "quench_ps": 15.0, "structure_from_learned_potential": {"lattice_angstrom": [[12.697, 0.0, 0.0], [0.0, 12.697, 0.0], [0.0, 0.0, 31.38]], "sites_fractional": [["Ga", 0.0401, 0.0398, 0.483], ["In", 0.2275, 0.2492, 0.5056], ["Ga", 0.0472, 0.543, 0.5095], ["In", 0.2333, 0.748, 0.5044], ["Ga", 0.5309, 0.0386, 0.5079], ["In", 0.7192, 0.2454, 0.5146], ["Ga", 0.5228, 0.512, 0.5097], ["In", 0.7185, 0.7265, 0.5065], ["Sb", 0.116, 0.3897, 0.4556], ["Sb", 0.3876, 0.1391, 0.4578], ["Sb", 0.1229, 0.8748, 0.4472], ["Sb", 0.3903, 0.6327, 0.4599], ["Sb", 0.6244, 0.3822, 0.455], ["Sb", 0.8763, 0.1448, 0.4571], ["Sb", 0.614, 0.8827, 0.4581], ["Sb", 0.8892, 0.6319, 0.4596], ["Ga", 0.001, 0.2569, 0.4046], ["In", 0.263, 0.0116, 0.4039], ["Ga", 0.9947, 0.7494, 0.4031], ["In", 0.2592, 0.5074, 0.4061], ["Ga", 0.5039, 0.2572, 0.4053], ["In", 0.7542, 0.0028, 0.4065], ["Ga", 0.5011, 0.7542, 0.4061], ["In", 0.7587, 0.5068, 0.4055], ["Sb", 0.1164, 0.125, 0.354], ["Sb", 0.3836, 0.375, 0.354], ["Sb", 0.1164, 0.625, 0.354], ["Sb", 0.3836, 0.875, 0.354], ["Sb", 0.6164, 0.125, 0.354], ["Sb", 0.8836, 0.375, 0.354], ["Sb", 0.6164, 0.625, 0.354], ["Sb", 0.8836, 0.875, 0.354], ["Ga", 0.0, 0.0, 0.3035], ["In", 0.25, 0.25, 0.3035], ["Ga", 0.0, 0.5, 0.3035], ["In", 0.25, 0.75, 0.3035], ["Ga", 0.5, 0.0, 0.3035], ["In", 0.75, 0.25, 0.3035], ["Ga", 0.5, 0.5, 0.3035], ["In", 0.75, 0.75, 0.3035], ["Sb", 0.1164, 0.375, 0.2529], ["Sb", 0.3836, 0.125, 0.2529], ["Sb", 0.1164, 0.875, 0.2529], ["Sb", 0.3836, 0.625, 0.2529], ["Sb", 0.6164, 0.375, 0.2529], ["Sb", 0.8836, 0.125, 0.2529], ["Sb", 0.6164, 0.875, 0.2529], ["Sb", 0.8836, 0.625, 0.2529], ["Ga", 0.0, 0.25, 0.2023], ["In", 0.25, 0.0, 0.2023], ["Ga", 0.0, 0.75, 0.2023], ["In", 0.25, 0.5, 0.2023], ["Ga", 0.5, 0.25, 0.2023], ["In", 0.75, 0.0, 0.2023], ["Ga", 0.5, 0.75, 0.2023], ["In", 0.75, 0.5, 0.2023], ["Sb", 0.1164, 0.125, 0.1517], ["Sb", 0.3836, 0.375, 0.1517], ["Sb", 0.1164, 0.625, 0.1517], ["Sb", 0.3836, 0.875, 0.1517], ["Sb", 0.6164, 0.125, 0.1517], ["Sb", 0.8836, 0.375, 0.1517], ["Sb", 0.6164, 0.625, 0.1517], ["Sb", 0.8836, 0.875, 0.1517], ["Ga", 0.0067, 0.9924, 0.1011], ["In", 0.2592, 0.2403, 0.1012], ["Ga", 0.9989, 0.4992, 0.1033], ["In", 0.2527, 0.7518, 0.1008], ["Ga", 0.512, 0.99, 0.1003], ["In", 0.7495, 0.251, 0.1015], ["Ga", 0.5082, 0.4905, 0.1038], ["In", 0.7487, 0.7555, 0.0968], ["Sb", 0.1267, 0.3802, 0.0565], ["Sb", 0.3772, 0.0974, 0.0513], ["Sb", 0.1355, 0.8863, 0.0474], ["Sb", 0.3789, 0.6045, 0.056], ["Sb", 0.6149, 0.3687, 0.0502], ["Sb", 0.8793, 0.1149, 0.052], ["Sb", 0.6166, 0.8753, 0.0436], ["Sb", 0.8996, 0.6286, 0.0513], ["Ga", 0.0091, 0.2471, 0.0166], ["In", 0.2729, 0.984, 0.9809], ["Ga", 0.0632, 0.7264, 0.0039], ["In", 0.1881, 0.5583, 0.0061], ["Ga", 0.5044, 0.2111, 0.0063], ["In", 0.747, 0.0164, 0.9908], ["Ga", 0.5186, 0.6776, 0.0028], ["In", 0.7361, 0.5244, 0.0081], ["Be", 0.4203, 0.0571, 0.5991], ["N", 0.1704, 0.0633, 0.9396], ["N", 0.5744, 0.1524, 0.8982], ["Be", 0.3324, 0.6753, 0.6972], ["Be", 0.5715, 0.165, 0.5793], ["Be", 0.3453, 0.4281, 0.8706], ["Be", 0.0557, 0.4396, 0.7342], ["Be", 0.359, 0.9831, 0.7457], ["Be", 0.0362, 0.8995, 0.7626], ["O", 0.5274, 0.7846, 0.5916], ["N", 0.8784, 0.332, 0.6469], ["Be", 0.3048, 0.4599, 0.7158], ["Be", 0.3164, 0.1797, 0.5879], ["N", 0.2708, 0.0595, 0.5858], ["Be", 0.1377, 0.0954, 0.7689], ["O", 0.7319, 0.7776, 0.5744], ["O", 0.0428, 0.0597, 0.5934], ["O", 0.3241, 0.2033, 0.7064], ["Be", 0.1136, 0.3592, 0.8489], ["Be", 0.4876, 0.7047, 0.8639], ["O", 0.7308, 0.5088, 0.7574], ["Be", 0.2159, 0.5127, 0.7631], ["O", 0.8068, 0.9201, 0.6949], ["O", 0.584, 0.3637, 0.7554], ["Be", 0.9682, 0.9771, 0.8128], ["Be", 0.8185, 0.914, 0.8197], ["O", 0.4913, 0.5989, 0.9531], ["Be", 0.444, 0.9423, 0.9267], ["Be", 0.2586, 0.0507, 0.8976], ["O", 0.99, 0.5141, 0.7641], ["O", 0.8161, 0.5165, 0.6037], ["O", 0.5828, 0.27, 0.8319], ["Be", 0.5592, 0.4068, 0.8525], ["Be", 0.0382, 0.5975, 0.7987], ["Be", 0.4358, 0.4789, 0.7948], ["N", 0.5482, 0.7892, 0.7438], ["O", 0.514, 0.5606, 0.7715], ["Be", 0.0178, 0.2348, 0.9128], ["O", 0.8437, 0.7309, 0.6502], ["Be", 0.0373, 0.7286, 0.5648], ["Be", 0.6167, 0.4775, 0.7763], ["O", 0.7026, 0.9789, 0.6232], ["Be", 0.8523, 0.4599, 0.6452], ["O", 0.5835, 0.6387, 0.8775], ["Be", 0.6878, 0.0483, 0.7914], ["Be", 0.1929, 0.5342, 0.8434], ["Be", 0.8878, 0.8634, 0.6576], ["Be", 0.289, 0.708, 0.8622], ["O", 0.9354, 0.5273, 0.9203], ["Be", 0.1251, 0.5959, 0.6946], ["Be", 0.5132, 0.4658, 0.5889], ["Be", 0.9594, 0.1525, 0.5891], ["N", 0.7121, 0.5484, 0.9419], ["O", 0.7941, 0.5827, 0.8613], ["O", 0.639, 0.1836, 0.6216], ["Be", 0.123, 0.9255, 0.6785], ["N", 0.5627, 0.9416, 0.9097], ["O", 0.2389, 0.9461, 0.8659], ["O", 0.7613, 0.8256, 0.8464], ["Be", 0.9348, 0.7598, 0.7807], ["N", 0.4419, 0.9645, 0.6337], ["Be", 0.4032, 0.3054, 0.5643], ["Be", 0.1892, 0.405, 0.6711], ["O", 0.7798, 0.4059, 0.8906], ["Be", 0.3888, 0.4925, 0.657], ["N", 0.1686, 0.4823, 0.714], ["Be", 0.1489, 0.0773, 0.5663], ["N", 0.2732, 0.2855, 0.5685], ["N", 0.624, 0.1238, 0.5369], ["O", 0.2066, 0.6276, 0.8748], ["Be", 0.912, 0.6379, 0.6718], ["Be", 0.9241, 0.357, 0.5585], ["Be", 0.1822, 0.9495, 0.7564], ["Be", 0.7307, 0.5313, 0.7059], ["O", 0.2331, 0.2869, 0.9426], ["Be", 0.1999, 0.376, 0.5912], ["O", 0.0178, 0.1892, 0.6619], ["N", 0.7918, 0.2019, 0.8692], ["Be", 0.6822, 0.4189, 0.9253], ["N", 0.4083, 0.7451, 0.6621], ["Be", 0.7911, 0.4027, 0.7656], ["Be", 0.2438, 0.7499, 0.645], ["O", 0.9687, 0.472, 0.5509], ["O", 0.2653, 0.6821, 0.6042], ["Be", 0.9307, 0.5925, 0.7322], ["Be", 0.7677, 0.4582, 0.8446], ["N", 0.1224, 0.8682, 0.7272], ["Be", 0.7378, 0.4344, 0.5831], ["O", 0.9878, 0.9197, 0.92], ["N", 0.4289, 0.5401, 0.6144], ["N", 0.8801, 0.0028, 0.8494], ["Be", 0.1712, 0.025, 0.8386], ["Be", 0.6224, 0.5239, 0.639], ["O", 0.452, 0.0759, 0.7562], ["Be", 0.5703, 0.0883, 0.7367], ["Be", 0.6612, 0.1856, 0.8579], ["Be", 0.3853, 0.2889, 0.684], ["O", 0.5069, 0.2964, 0.6774], ["Be", 0.3505, 0.7528, 0.9359], ["Be", 0.2251, 0.4105, 0.9324], ["Be", 0.8831, 0.9667, 0.9012], ["Be", 0.8112, 0.9057, 0.7462], ["O", 0.9996, 0.3467, 0.7155], ["Be", 0.4388, 0.7913, 0.7167], ["Be", 0.4844, 0.9657, 0.6809], ["Be", 0.4474, 0.1594, 0.9175], ["O", 0.0674, 0.8376, 0.584], ["N", 0.0687, 0.7094, 0.9445], ["Be", 0.2454, 0.9996, 0.6312], ["Be", 0.7697, 0.2884, 0.9045], ["O", 0.1267, 0.3675, 0.6328], ["N", 0.3551, 0.4398, 0.9235], ["Be", 0.811, 0.5213, 0.9087], ["Be", 0.7718, 0.0659, 0.8713], ["O", 0.8644, 0.6737, 0.7632], ["O", 0.2085, 0.6878, 0.6866], ["Be", 0.6837, 0.9311, 0.6702], ["O", 0.9946, 0.2665, 0.5793], ["Be", 0.3781, 0.7724, 0.7901], ["Be", 0.0296, 0.4435, 0.9145], ["Be", 0.8876, 0.2019, 0.661], ["O", 0.8007, 0.3161, 0.7322], ["Be", 0.9203, 0.1275, 0.8556], ["Be", 0.6958, 0.8054, 0.8071], ["N", 0.131, 0.5027, 0.9408], ["O", 0.7307, 0.7744, 0.9249], ["Be", 0.768, 0.1958, 0.7305], ["Be", 0.4377, 0.0205, 0.8011], ["O", 0.0774, 0.1864, 0.7504], ["O", 0.9219, 0.731, 0.8848], ["Be", 0.0158, 0.3051, 0.6295], ["N", 0.0175, 0.6606, 0.6992], ["O", 0.7044, 0.6596, 0.7096], ["O", 0.2158, 0.1297, 0.8564], ["Be", 0.027, 0.5898, 0.9403], ["O", 0.3771, 0.5565, 0.6984], ["Be", 0.1038, 0.7532, 0.7071], ["O", 0.6339, 0.4713, 0.6834], ["Be", 0.4858, 0.897, 0.5924], ["Be", 0.6788, 0.8878, 0.9151], ["O", 0.8426, 0.1292, 0.6983], ["Be", 0.6019, 0.2236, 0.9406], ["O", 0.61, 0.6218, 0.5374], ["Be", 0.1882, 0.8484, 0.5907], ["Be", 0.5394, 0.7512, 0.64], ["O", 0.3785, 0.0528, 0.9248], ["O", 0.3726, 0.8618, 0.955], ["O", 0.0446, 0.7249, 0.797], ["Be", 0.4094, 0.5835, 0.7458], ["Be", 0.6068, 0.2606, 0.781], ["O", 0.447, 0.9758, 0.5536], ["Be", 0.0223, 0.2492, 0.7875], ["Be", 0.7206, 0.7055, 0.6602], ["N", 0.1227, 0.651, 0.539], ["O", 0.6968, 0.3024, 0.944], ["N", 0.4485, 0.1931, 0.5962], ["Be", 0.5606, 0.032, 0.8689], ["Be", 0.4946, 0.1943, 0.8556], ["N", 0.2312, 0.4112, 0.8475], ["O", 0.2909, 0.6473, 0.952], ["Be", 0.6693, 0.6054, 0.8428], ["Be", 0.0575, 0.0726, 0.6486], ["O", 0.2358, 0.4884, 0.577], ["N", 0.914, 0.8893, 0.7775], ["Be", 0.9052, 0.5575, 0.5758], ["Be", 0.0353, 0.2344, 0.7091], ["O", 0.6256, 0.4454, 0.6006], ["Be", 0.3029, 0.2038, 0.8432], ["O", 0.038, 0.34, 0.8895], ["O", 0.1788, 0.0601, 0.6663], ["O", 0.3849, 0.7327, 0.8894], ["O", 0.6709, 0.6842, 0.7992], ["O", 0.1316, 0.1073, 0.5189], ["N", 0.6639, 0.1523, 0.7598], ["Be", 0.2907, 0.8876, 0.8306], ["O", 0.6617, 0.6833, 0.0], ["N", 0.7071, 0.9201, 0.7773], ["N", 0.2242, 0.8759, 0.6411], ["Be", 0.3215, 0.9648, 0.5558], ["Be", 0.6191, 0.0516, 0.9283], ["Be", 0.6094, 0.8979, 0.7453], ["Be", 0.3359, 0.1668, 0.7561], ["Be", 0.7554, 0.8923, 0.5957], ["Be", 0.8507, 0.7517, 0.5977], ["Be", 0.5824, 0.5639, 0.9176], ["Be", 0.3598, 0.8735, 0.6569], ["N", 0.0947, 0.9927, 0.7975], ["O", 0.9299, 0.6767, 0.5746], ["Be", 0.7041, 0.6781, 0.9517], ["Be", 0.5496, 0.6941, 0.7819], ["N", 0.4481, 0.42, 0.5482], ["O", 0.4422, 0.4362, 0.8397], ["Be", 0.2452, 0.1117, 0.702], ["O", 0.5913, 0.9876, 0.7054], ["O", 0.2612, 0.864, 0.5507], ["O", 0.3855, 0.2371, 0.8801], ["Be", 0.3776, 0.5606, 0.9405], ["Be", 0.919, 0.6134, 0.8671], ["O", 0.4692, 0.7294, 0.8173], ["O", 0.6321, 0.6463, 0.6299], ["N", 0.4676, 0.2692, 0.9536], ["O", 0.2635, 0.7687, 0.8192], ["Be", 0.9979, 0.7933, 0.9154], ["O", 0.3196, 0.2452, 0.7962], ["Be", 0.1635, 0.1898, 0.9495], ["N", 0.2501, 0.0562, 0.7487], ["Be", 0.8835, 0.3746, 0.6988], ["O", 0.6401, 0.8109, 0.6668], ["O", 0.1712, 0.5858, 0.7972], ["Be", 0.7486, 0.6377, 0.761], ["Be", 0.8506, 0.2683, 0.8305], ["Be", 0.0548, 0.0273, 0.9205], ["O", 0.9374, 0.196, 0.8137], ["O", 0.6128, 0.1217, 0.9779], ["Be", 0.3489, 0.2948, 0.9276], ["O", 0.3192, 0.3901, 0.6712], ["N", 0.7961, 0.3342, 0.5613], ["Be", 0.726, 0.0984, 0.617], ["O", 0.6692, 0.0591, 0.8403], ["O", 0.5666, 0.4337, 0.9056], ["O", 0.392, 0.9108, 0.7078], ["Be", 0.6195, 0.6997, 0.5814], ["O", 0.4656, 0.0754, 0.8401], ["Be", 0.8031, 0.7604, 0.8842], ["Be", 0.1619, 0.7109, 0.8027], ["Be", 0.2026, 0.6037, 0.5756], ["Be", 0.5817, 0.3746, 0.7049], ["O", 0.0457, 0.2323, 0.962], ["N", 0.7625, 0.9968, 0.9227], ["Be", 0.995, 0.9275, 0.6073], ["O", 0.996, 0.5425, 0.8403], ["O", 0.3623, 0.7067, 0.746], ["O", 0.8441, 0.1483, 0.6114], ["Be", 0.9664, 0.4453, 0.8082], ["Be", 0.6234, 0.7465, 0.7097], ["O", 0.9984, 0.1244, 0.8957], ["Be", 0.4739, 0.3901, 0.9328], ["N", 0.8601, 0.5213, 0.6903], ["O", 0.3707, 0.9161, 0.7935], ["Be", 0.5333, 0.232, 0.6369], ["Be", 0.2949, 0.3668, 0.8025], ["Be", 0.8199, 0.2751, 0.6059], ["O", 0.8428, 0.3896, 0.8121], ["O", 0.8757, 0.8809, 0.6038], ["O", 0.647, 0.4762, 0.8283], ["N", 0.3308, 0.4614, 0.7671], ["Be", 0.3844, 0.6608, 0.6205], ["Be", 0.358, 0.4858, 0.5761], ["Be", 0.183, 0.626, 0.9243], ["N", 0.9922, 0.9583, 0.6627], ["O", 0.0569, 0.3566, 0.8049], ["Be", 0.888, 0.0168, 0.6875]]}, "structure_after_r2scan": {"lattice_angstrom": [[12.697, 0.0, 0.0], [0.0, 12.697, 0.0], [0.0, 0.0, 31.38]], "sites_fractional": [["Ga", 0.0351, 0.0366, 0.4835], ["In", 0.2228, 0.2469, 0.5055], ["Ga", 0.0369, 0.5404, 0.5085], ["In", 0.2257, 0.7447, 0.5043], ["Ga", 0.5242, 0.0343, 0.5073], ["In", 0.715, 0.2385, 0.514], ["Ga", 0.5153, 0.5097, 0.5095], ["In", 0.7139, 0.7231, 0.5062], ["Sb", 0.1133, 0.3886, 0.4555], ["Sb", 0.3835, 0.1388, 0.4578], ["Sb", 0.1176, 0.8729, 0.4469], ["Sb", 0.3865, 0.6334, 0.4605], ["Sb", 0.6186, 0.379, 0.4557], ["Sb", 0.874, 0.1436, 0.4567], ["Sb", 0.6113, 0.8803, 0.458], ["Sb", 0.8832, 0.6314, 0.4587], ["Ga", 0.0005, 0.2564, 0.4046], ["In", 0.2606, 0.0092, 0.4044], ["Ga", 0.9916, 0.7476, 0.4026], ["In", 0.2584, 0.5061, 0.4065], ["Ga", 0.5012, 0.2559, 0.4051], ["In", 0.7523, 0.0001, 0.4067], ["Ga", 0.4995, 0.7533, 0.4059], ["In", 0.7543, 0.5019, 0.406], ["Sb", 0.1164, 0.125, 0.354], ["Sb", 0.3836, 0.375, 0.354], ["Sb", 0.1164, 0.625, 0.354], ["Sb", 0.3836, 0.875, 0.354], ["Sb", 0.6164, 0.125, 0.354], ["Sb", 0.8836, 0.375, 0.354], ["Sb", 0.6164, 0.625, 0.354], ["Sb", 0.8836, 0.875, 0.354], ["Ga", 0.0, 0.0, 0.3035], ["In", 0.25, 0.25, 0.3035], ["Ga", 0.0, 0.5, 0.3035], ["In", 0.25, 0.75, 0.3035], ["Ga", 0.5, 0.0, 0.3035], ["In", 0.75, 0.25, 0.3035], ["Ga", 0.5, 0.5, 0.3035], ["In", 0.75, 0.75, 0.3035], ["Sb", 0.1164, 0.375, 0.2529], ["Sb", 0.3836, 0.125, 0.2529], ["Sb", 0.1164, 0.875, 0.2529], ["Sb", 0.3836, 0.625, 0.2529], ["Sb", 0.6164, 0.375, 0.2529], ["Sb", 0.8836, 0.125, 0.2529], ["Sb", 0.6164, 0.875, 0.2529], ["Sb", 0.8836, 0.625, 0.2529], ["Ga", 0.0, 0.25, 0.2023], ["In", 0.25, 0.0, 0.2023], ["Ga", 0.0, 0.75, 0.2023], ["In", 0.25, 0.5, 0.2023], ["Ga", 0.5, 0.25, 0.2023], ["In", 0.75, 0.0, 0.2023], ["Ga", 0.5, 0.75, 0.2023], ["In", 0.75, 0.5, 0.2023], ["Sb", 0.1164, 0.125, 0.1517], ["Sb", 0.3836, 0.375, 0.1517], ["Sb", 0.1164, 0.625, 0.1517], ["Sb", 0.3836, 0.875, 0.1517], ["Sb", 0.6164, 0.125, 0.1517], ["Sb", 0.8836, 0.375, 0.1517], ["Sb", 0.6164, 0.625, 0.1517], ["Sb", 0.8836, 0.875, 0.1517], ["Ga", 0.0071, 0.9917, 0.1011], ["In", 0.2592, 0.2393, 0.1013], ["Ga", 0.0013, 0.5003, 0.1029], ["In", 0.2548, 0.7444, 0.0994], ["Ga", 0.5083, 0.9911, 0.0999], ["In", 0.7514, 0.2488, 0.1012], ["Ga", 0.5035, 0.4924, 0.1022], ["In", 0.7484, 0.7547, 0.0967], ["Sb", 0.1259, 0.3764, 0.0545], ["Sb", 0.3733, 0.0959, 0.0503], ["Sb", 0.1337, 0.8811, 0.0468], ["Sb", 0.373, 0.5955, 0.0501], ["Sb", 0.6117, 0.3645, 0.0502], ["Sb", 0.8771, 0.109, 0.0506], ["Sb", 0.6132, 0.8738, 0.043], ["Sb", 0.8946, 0.6218, 0.0493], ["Ga", 0.0061, 0.2414, 0.0159], ["In", 0.267, 0.9817, 0.9809], ["Ga", 0.0368, 0.736, 0.0028], ["In", 0.2389, 0.4742, 0.9866], ["Ga", 0.5032, 0.2092, 0.0061], ["In", 0.7428, 0.0132, 0.9895], ["Ga", 0.5178, 0.6849, 0.002], ["In", 0.7284, 0.518, 0.0063], ["Be", 0.4106, 0.0533, 0.5984], ["N", 0.164, 0.0593, 0.9394], ["N", 0.5674, 0.1479, 0.8977], ["Be", 0.3222, 0.6712, 0.6967], ["Be", 0.5648, 0.1609, 0.5784], ["Be", 0.3412, 0.4315, 0.8712], ["Be", 0.0465, 0.4347, 0.7332], ["Be", 0.3517, 0.9784, 0.7449], ["Be", 0.0289, 0.8958, 0.7615], ["O", 0.5188, 0.7808, 0.5905], ["N", 0.8683, 0.3272, 0.6461], ["Be", 0.2957, 0.4552, 0.717], ["Be", 0.3093, 0.177, 0.5878], ["N", 0.265, 0.0567, 0.5852], ["Be", 0.1305, 0.0895, 0.7685], ["O", 0.7235, 0.7741, 0.5734], ["O", 0.0359, 0.0569, 0.592], ["O", 0.315, 0.1997, 0.7067], ["Be", 0.1024, 0.3525, 0.8486], ["Be", 0.4818, 0.7011, 0.863], ["O", 0.7227, 0.5039, 0.7565], ["Be", 0.2054, 0.5029, 0.7643], ["O", 0.7987, 0.9151, 0.6938], ["O", 0.5747, 0.359, 0.7549], ["Be", 0.9626, 0.9711, 0.8124], ["Be", 0.8134, 0.9081, 0.8187], ["O", 0.49, 0.6044, 0.9514], ["Be", 0.4378, 0.9395, 0.9263], ["Be", 0.252, 0.0445, 0.8977], ["O", 0.982, 0.5088, 0.7638], ["O", 0.8071, 0.5118, 0.6028], ["O", 0.5749, 0.2656, 0.8313], ["Be", 0.552, 0.4037, 0.8521], ["Be", 0.0325, 0.5911, 0.798], ["Be", 0.4248, 0.4737, 0.7936], ["N", 0.5405, 0.7843, 0.7425], ["O", 0.5047, 0.5554, 0.7707], ["Be", 0.0064, 0.2276, 0.9126], ["O", 0.8346, 0.7258, 0.649], ["Be", 0.0278, 0.7256, 0.5636], ["Be", 0.6089, 0.472, 0.7756], ["O", 0.6943, 0.9756, 0.6223], ["Be", 0.8428, 0.4554, 0.6445], ["O", 0.578, 0.634, 0.8756], ["Be", 0.6799, 0.0432, 0.791], ["Be", 0.1726, 0.5338, 0.8465], ["Be", 0.8792, 0.8586, 0.6571], ["Be", 0.2799, 0.7051, 0.8625], ["O", 0.9269, 0.518, 0.9221], ["Be", 0.1164, 0.5915, 0.6946], ["Be", 0.5027, 0.4622, 0.5881], ["Be", 0.9525, 0.1496, 0.5882], ["N", 0.7062, 0.5439, 0.94], ["O", 0.7909, 0.5764, 0.8593], ["O", 0.6323, 0.1813, 0.6204], ["Be", 0.1148, 0.9205, 0.6775], ["N", 0.5565, 0.9366, 0.9087], ["O", 0.2319, 0.9384, 0.8663], ["O", 0.7589, 0.8178, 0.8449], ["Be", 0.9277, 0.7546, 0.7794], ["N", 0.4342, 0.9601, 0.6326], ["Be", 0.3959, 0.3021, 0.564], ["Be", 0.1808, 0.4012, 0.6711], ["O", 0.7725, 0.4007, 0.8891], ["Be", 0.3802, 0.4873, 0.6576], ["N", 0.1599, 0.478, 0.714], ["Be", 0.1432, 0.0753, 0.5659], ["N", 0.2653, 0.2828, 0.5687], ["N", 0.6193, 0.1169, 0.5367], ["O", 0.1934, 0.6304, 0.8757], ["Be", 0.9026, 0.6333, 0.6715], ["Be", 0.9163, 0.354, 0.5581], ["Be", 0.1752, 0.9441, 0.7557], ["Be", 0.7227, 0.5259, 0.705], ["O", 0.2252, 0.2838, 0.9365], ["Be", 0.1899, 0.373, 0.5906], ["O", 0.0091, 0.1855, 0.6606], ["N", 0.7854, 0.1967, 0.868], ["Be", 0.6758, 0.4142, 0.924], ["N", 0.399, 0.74, 0.6612], ["Be", 0.7847, 0.3985, 0.7647], ["Be", 0.234, 0.7462, 0.6442], ["O", 0.9594, 0.4693, 0.55], ["O", 0.255, 0.6781, 0.6032], ["Be", 0.9223, 0.5872, 0.7316], ["Be", 0.7618, 0.4526, 0.8433], ["N", 0.1146, 0.8645, 0.7259], ["Be", 0.7282, 0.4306, 0.5821], ["O", 0.9818, 0.9122, 0.92], ["N", 0.4167, 0.5339, 0.6139], ["N", 0.8732, 0.9973, 0.8484], ["Be", 0.1644, 0.0181, 0.8389], ["Be", 0.6142, 0.5195, 0.6381], ["O", 0.4447, 0.0695, 0.7555], ["Be", 0.5627, 0.0827, 0.7363], ["Be", 0.6545, 0.1803, 0.8573], ["Be", 0.3767, 0.2851, 0.6846], ["O", 0.4984, 0.2916, 0.6768], ["Be", 0.3445, 0.7505, 0.9356], ["Be", 0.2077, 0.4002, 0.9119], ["Be", 0.878, 0.9623, 0.9007], ["Be", 0.8041, 0.9007, 0.7453], ["O", 0.9911, 0.3408, 0.7149], ["Be", 0.4307, 0.7884, 0.7157], ["Be", 0.4761, 0.9622, 0.6801], ["Be", 0.4417, 0.1543, 0.9173], ["O", 0.0589, 0.8341, 0.5828], ["N", 0.0595, 0.6997, 0.9472], ["Be", 0.2372, 0.9965, 0.6305], ["Be", 0.7633, 0.2837, 0.9032], ["O", 0.118, 0.365, 0.6324], ["N", 0.3501, 0.443, 0.9256], ["Be", 0.8055, 0.5155, 0.9078], ["Be", 0.7651, 0.0597, 0.8701], ["O", 0.8564, 0.6688, 0.7621], ["O", 0.2, 0.6832, 0.6858], ["Be", 0.6753, 0.9269, 0.6695], ["O", 0.9874, 0.2641, 0.5784], ["Be", 0.3706, 0.7697, 0.7897], ["Be", 0.0179, 0.4354, 0.9138], ["Be", 0.8789, 0.1975, 0.6599], ["O", 0.7918, 0.3118, 0.7314], ["Be", 0.9143, 0.1213, 0.8553], ["Be", 0.6903, 0.8006, 0.8066], ["N", 0.1239, 0.4941, 0.9357], ["O", 0.7266, 0.7698, 0.9238], ["Be", 0.7596, 0.1912, 0.7298], ["Be", 0.4304, 0.0158, 0.8006], ["O", 0.0703, 0.1801, 0.7491], ["O", 0.9182, 0.7236, 0.8844], ["Be", 0.0077, 0.3017, 0.6288], ["N", 0.0088, 0.6564, 0.6981], ["O", 0.6961, 0.6546, 0.7083], ["O", 0.2106, 0.1219, 0.8566], ["Be", 0.0203, 0.5786, 0.9419], ["O", 0.3687, 0.5515, 0.6993], ["Be", 0.0944, 0.7492, 0.7067], ["O", 0.6262, 0.4658, 0.6823], ["Be", 0.4778, 0.8934, 0.5913], ["Be", 0.673, 0.8833, 0.9148], ["O", 0.8337, 0.1249, 0.697], ["Be", 0.5969, 0.219, 0.9397], ["O", 0.604, 0.6196, 0.5362], ["Be", 0.1796, 0.8454, 0.5897], ["Be", 0.5294, 0.7476, 0.639], ["O", 0.3727, 0.0494, 0.9239], ["O", 0.3659, 0.8597, 0.9541], ["O", 0.0372, 0.7175, 0.796], ["Be", 0.4083, 0.5883, 0.7439], ["Be", 0.5982, 0.2554, 0.7807], ["O", 0.4392, 0.9717, 0.5524], ["Be", 0.017, 0.2436, 0.7864], ["Be", 0.7114, 0.7006, 0.659], ["N", 0.1132, 0.6485, 0.5377], ["O", 0.6911, 0.2981, 0.943], ["N", 0.4417, 0.1896, 0.5949], ["Be", 0.5535, 0.0281, 0.8681], ["Be", 0.4886, 0.1905, 0.8556], ["N", 0.2191, 0.4091, 0.8549], ["O", 0.2847, 0.6455, 0.9512], ["Be", 0.6631, 0.601, 0.8414], ["Be", 0.0499, 0.0687, 0.6476], ["O", 0.2243, 0.4847, 0.575], ["N", 0.9076, 0.8844, 0.7762], ["Be", 0.8955, 0.5542, 0.5748], ["Be", 0.027, 0.2286, 0.7081], ["O", 0.6155, 0.4425, 0.5992], ["Be", 0.2991, 0.1937, 0.8441], ["O", 0.0257, 0.3321, 0.888], ["O", 0.1709, 0.0574, 0.6653], ["O", 0.3785, 0.7255, 0.8889], ["O", 0.6636, 0.6797, 0.798], ["O", 0.129, 0.104, 0.518], ["N", 0.6561, 0.1479, 0.759], ["Be", 0.2835, 0.882, 0.8305], ["O", 0.6615, 0.6771, 0.9992], ["N", 0.6999, 0.9146, 0.7765], ["N", 0.2157, 0.8724, 0.6399], ["Be", 0.314, 0.962, 0.5546], ["Be", 0.6114, 0.0472, 0.9278], ["Be", 0.6022, 0.8931, 0.7443], ["Be", 0.3254, 0.1616, 0.7564], ["Be", 0.7469, 0.8893, 0.5948], ["Be", 0.8419, 0.7479, 0.5969], ["Be", 0.5783, 0.5628, 0.9166], ["Be", 0.351, 0.8696, 0.656], ["N", 0.0886, 0.9866, 0.7973], ["O", 0.9196, 0.6735, 0.5727], ["Be", 0.7015, 0.6738, 0.9512], ["Be", 0.5433, 0.6924, 0.7815], ["N", 0.4379, 0.4173, 0.5469], ["O", 0.4334, 0.4346, 0.8394], ["Be", 0.2359, 0.108, 0.7017], ["O", 0.5839, 0.983, 0.7043], ["O", 0.2524, 0.8619, 0.5498], ["O", 0.3802, 0.2341, 0.8799], ["Be", 0.3781, 0.5694, 0.9374], ["Be", 0.914, 0.6085, 0.8652], ["O", 0.4629, 0.7269, 0.8165], ["O", 0.623, 0.6415, 0.6287], ["N", 0.4604, 0.2654, 0.9532], ["O", 0.2565, 0.7631, 0.8187], ["Be", 0.9916, 0.7857, 0.9156], ["O", 0.3106, 0.2377, 0.7975], ["Be", 0.1572, 0.1867, 0.9475], ["N", 0.2425, 0.0506, 0.7479], ["Be", 0.8749, 0.369, 0.6979], ["O", 0.6317, 0.8063, 0.6655], ["O", 0.164, 0.5786, 0.7983], ["Be", 0.7407, 0.6333, 0.7601], ["Be", 0.8458, 0.2632, 0.8301], ["Be", 0.048, 0.0213, 0.9214], ["O", 0.9342, 0.1917, 0.8139], ["O", 0.608, 0.1173, 0.9765], ["Be", 0.3439, 0.2878, 0.9268], ["O", 0.3103, 0.3857, 0.6715], ["N", 0.7881, 0.3311, 0.5604], ["Be", 0.7189, 0.0949, 0.616], ["O", 0.6618, 0.0542, 0.8397], ["O", 0.5596, 0.4299, 0.905], ["O", 0.3839, 0.9066, 0.7067], ["Be", 0.6109, 0.6962, 0.5805], ["O", 0.458, 0.072, 0.8393], ["Be", 0.7989, 0.7553, 0.8834], ["Be", 0.1545, 0.7045, 0.8034], ["Be", 0.1922, 0.6004, 0.5746], ["Be", 0.574, 0.3692, 0.7044], ["O", 0.0405, 0.231, 0.9608], ["N", 0.7567, 0.992, 0.9216], ["Be", 0.9867, 0.9228, 0.6067], ["O", 0.995, 0.5344, 0.8408], ["O", 0.355, 0.705, 0.7452], ["O", 0.8363, 0.1447, 0.6096], ["Be", 0.961, 0.4387, 0.8074], ["Be", 0.6162, 0.7423, 0.7086], ["O", 0.9901, 0.1162, 0.8962], ["Be", 0.4694, 0.3869, 0.9336], ["N", 0.8527, 0.5158, 0.6896], ["O", 0.3627, 0.9111, 0.7932], ["Be", 0.5258, 0.228, 0.6361], ["Be", 0.2877, 0.3579, 0.804], ["Be", 0.8102, 0.2714, 0.6051], ["O", 0.8382, 0.3845, 0.811], ["O", 0.8673, 0.8765, 0.6028], ["O", 0.6404, 0.4711, 0.8273], ["N", 0.318, 0.4481, 0.7681], ["Be", 0.3723, 0.6542, 0.6205], ["Be", 0.3463, 0.481, 0.5752], ["Be", 0.1742, 0.6242, 0.926], ["N", 0.9839, 0.9546, 0.6613], ["O", 0.055, 0.3515, 0.8033], ["Be", 0.8797, 0.0124, 0.6864]]}, "definitions": "The barrier for holes is the channel's valence edge less the insulator's, and that for electrons is the insulator's conduction edge less the channel's. By our own rule, the glass's valence edge passes over one filled level for every 20 anions, which in oxides usually puts it 0.2 to 0.7 eV under the highest, and with nitrogen can put it further. Its conduction edge passes over up to as many empty levels that are spread over fewer than ten atoms.", "notes_on_the_results": {"caveats": ["The channel has next to no gap in this calculation, and any that the real one has would lower the barrier for electrons."]}, "run_times": ["r²SCAN and HSE06 on the channel's crystal in our DFT code (8 atoms): 296 s on 16 vCPUs (Intel Xeon).", "melt, quench and vibrations of the glass with PET-MAD, 6 runs (161 atoms): 1,662 to 3,516 s each on 4 vCPUs (AMD EPYC, Intel Xeon).", "r²SCAN relaxation of the glass in our DFT code, 6 runs (161 atoms): 75 to 212 s each on 16 vCPUs (AMD EPYC).", "levels of the glass in our DFT code, once with HSE06 and twice with dielectric-dependent PBE0, 6 runs (161 atoms): 147 to 275 s each on 16 vCPUs (AMD EPYC).", "melt and quench of the insulator on the channel with PET-MAD, 10 runs (340 atoms): 955 to 3,352 s each on 16 vCPUs (AMD EPYC, Intel Xeon).", "r²SCAN relaxation of the stack in our DFT code, 10 runs (340 atoms): 241 to 837 s each on 16 vCPUs (AMD EPYC, Intel Xeon)."]}